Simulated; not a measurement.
{"material": "amorphous Y₂Si₂O₇", "nominal_atomic_percent": {"O": 63.64, "Si": 18.18, "Y": 18.18}, "how_its_cells_were_made": "The learned potential PET-MAD-S 1.6 cooled 6 melts of about 99 atoms (starting temperature 3600 to 4300 K) at 80 to 95 K/ps, with its pressure corrected to DFT's, to 45% of their starting temperature, and then to 300 K in a few ps. VASP, in r²SCAN+rVV10 without spin, then relaxed each glass's atoms and volume at 0 K. Springs kept the hot anions from pairing. So fast a quench leaves more disorder than a real glass has, and the composition may really crystallise or unmix.", "cell": "Number 5 of 6. One cell's values scatter about the glass's.", "atoms_in_the_cell": {"O": 63, "Si": 18, "Y": 18}, "structure": {"method": "A learned potential's quench, last relaxed in r²SCAN+rVV10 by our DFT code.", "cubic_cell_side_angstrom": 10.916, "positions_angstrom": {"O": [[5.12, 7.66, 10.15], [6.83, 9.8, 7.01], [10.79, 4.14, 3.73], [9.19, 2.42, 10.67], [8.9, 7.29, 2.84], [3.28, 10.8, 6.93], [2.85, 8.27, 5.36], [9.05, 7.33, 7.32], [4.4, 0.03, 3.29], [6.29, 0.75, 5.43], [8.18, 4.96, 9.97], [1.79, 1.92, 2.58], [0.79, 0.21, 4.39], [4.68, 8.65, 1.49], [8.26, 0.51, 8.97], [4.53, 2.05, 7.69], [1.52, 4.87, 1.56], [0.75, 7.34, 6.59], [8.59, 2.17, 2.53], [0.53, 6.24, 8.9], [10.34, 7.46, 0.67], [9.68, 4.75, 6.83], [5.94, 5.79, 2.23], [3.4, 6.33, 2.49], [8.98, 9.49, 1.26], [4.21, 6.69, 7.43], [9.98, 2.33, 8.19], [1.27, 3.38, 10.03], [0.0, 8.77, 8.91], [3.14, 9.59, 10.58], [4.56, 0.84, 0.77], [2.89, 1.02, 9.8], [7.19, 5.61, 7.47], [6.73, 10.69, 1.82], [9.28, 1.11, 4.99], [3.3, 2.17, 5.38], [7.18, 3.71, 1.02], [3.88, 4.83, 0.25], [10.75, 0.42, 9.97], [4.97, 4.48, 6.43], [2.36, 8.53, 8.25], [2.5, 5.58, 5.57], [7.63, 7.29, 0.55], [2.61, 7.16, 0.29], [5.33, 10.63, 9.48], [1.83, 9.97, 2.23], [7.18, 3.78, 3.91], [5.03, 6.53, 4.47], [2.75, 4.49, 7.85], [5.6, 4.19, 9.05], [7.83, 9.52, 4.49], [10.72, 0.49, 1.89], [0.38, 2.5, 5.69], [5.87, 2.07, 2.66], [8.27, 8.72, 9.45], [10.79, 10.82, 6.82], [1.01, 7.07, 3.93], [5.39, 9.04, 5.0], [4.14, 4.11, 3.62], [6.97, 3.03, 6.88], [1.91, 1.93, 7.67], [9.77, 4.5, 1.08], [8.27, 5.97, 5.08]], "Si": [[8.59, 5.94, 6.65], [1.17, 0.43, 2.82], [4.01, 0.07, 10.38], [5.36, 0.58, 2.17], [8.9, 7.87, 1.36], [8.6, 3.9, 0.18], [3.24, 1.51, 6.86], [9.55, 1.41, 9.39], [4.67, 5.59, 3.23], [10.79, 0.94, 5.57], [1.01, 7.63, 8.19], [1.74, 7.1, 5.34], [3.89, 8.19, 0.16], [7.23, 2.99, 2.51], [3.62, 5.37, 6.83], [2.81, 5.71, 1.08], [6.22, 4.32, 7.56], [6.58, 10.07, 5.38]], "Y": [[0.56, 3.84, 7.95], [9.21, 3.44, 5.02], [6.98, 7.27, 3.99], [10.7, 5.93, 2.62], [4.24, 8.73, 7.04], [8.7, 0.08, 2.98], [0.24, 9.65, 0.48], [9.36, 6.83, 9.54], [1.49, 10.72, 8.37], [5.41, 2.76, 4.95], [1.96, 3.49, 4.18], [6.03, 5.63, 10.88], [0.42, 2.89, 0.95], [9.02, 9.5, 7.65], [6.77, 9.34, 10.79], [6.44, 1.01, 7.79], [3.42, 3.22, 9.49], [3.62, 8.95, 3.41]]}}, "density": {"method": "The volume that VASP's r²SCAN+rVV10 gave after the learned potential's quench.", "known_error": "It was 4% from the measured density (root mean square) in 45 oxide glasses and dense films.", "g_per_cm3": 3.97}, "thermal_conductivity": {"method": "Calculated by the harmonic theory of Allen and Feldman, in r²SCAN+rVV10 without spin, by our plane-wave PAW DFT code. That relaxed the cell's atoms again at its volume, to 0.003 eV/Å, and found its force constants by perturbation theory, at 500 eV and Γ. They were interpolated to 4×4×4 wavevectors, with the long-ranged forces of the Born charges. A mode's diffusivity sums its couplings to the others by the heat flux, and we gave that sum's delta function a Gaussian's standard deviation of 1.2 meV, which is four spacings of the lower half of the modes. The modes have Bose–Einstein statistics, and the structure is frozen at every temperature. Anharmonicity, the long free paths of sound waves, any electrons' heat and a film's interfaces are left out.", "known_error": "It usually reads low, and it failed its check on films. For about 55 bulk oxide glasses at room temperature, it gave a median 0.8 of the measured value, and 0.65 to 1.1 for eight in ten. About a quarter of those were measured as diffusivities, which we multiplied by our own heat capacities. For 19 oxide and nitride films the median was 0.8 too, but that range was 0.5 to 1.6, and it predicted the changes between one laboratory's films no better than assuming none. In–Zn and In–Ga–Zn oxides read 0.45 to 0.75, and no oxide of Hf or Zr could be checked. Other temperatures are nearly unchecked, and the cold values can be much lower still, as Si₃N₄'s was at 100 K.", "at_300_k_w_per_m_k": 0.724, "along_x_y_and_z_at_300_k_w_per_m_k": [0.73, 0.728, 0.712], "by_temperature_w_per_m_k": {"100 K": 0.411, "150 K": 0.54, "200 K": 0.623, "250 K": 0.681, "300 K": 0.724, "400 K": 0.781, "500 K": 0.815, "600 K": 0.838}}, "dielectric_response": {"method": "Perturbation theory in r²SCAN+rVV10 by our DFT code, on a shifted 2×2×2 mesh, with the ions' part from the harmonic modes at Γ. One soft mode can dominate that part in a cell.", "known_error": "These weren't themselves checked against measurements. In 356 oxide cells both constants were a median 2% above those of a method in VASP, whose static constant erred by about 25% against measured oxides. That one was 1.6 to 1.8 times too high for five of nine films with much La or Zr, and only 0.4 to 0.6 of the four highest measured constants, those of Nb₂O₅, SrTa₂O₆, LaLuO₃ and a bismuth borate.", "electronic_dielectric_constant": 3.11, "static_dielectric_constant": 10.9, "mean_born_charges_e": {"O": -1.96, "Si": 3.16, "Y": 3.7}}, "run_times": ["r²SCAN+rVV10 relaxation, perturbation theory with a field and Allen–Feldman sums in our DFT code (99 atoms): 438 s on 16 vCPUs (AMD EPYC)."]}